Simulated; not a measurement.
{"formula": "Ba2Rh2In3", "space_group": "C2/m", "property": "relaxed structure and formation energy", "method": {"name": "r²SCAN", "program": "dft", "known_error": "On alloys and other crystals with few anions or none in our tests, it missed measured formation enthalpies by 0.05 eV per atom and volumes by 1.5% on average. Its competing phases and elements may have used any of our builds. Put on one zero, their energies agreed within 0.13 meV per atom in nine of ten, but about one magnetic run in fifty ended in another state."}, "notes": ["A learned potential took the relaxation's first steps, and DFT finished it. No distortion of lower symmetry was looked for, except any that an order of spins or orbitals brings, so the crystal may be unstable against one.", "The hull is built from a list of measured and predicted phases of these elements, in the same method. Most of those were relaxed by a learned potential and then loosely by DFT, which in a few left the potential's cell as it was.", "In our tests the cohesive energies of 22 transition metals missed by 0.4 eV per atom on average, and a compound carries its elements' errors in proportion.", "The states at the Fermi level are averaged over about 0.1 eV.", "A label such as In1 counts that element's sites, in the structure's order.", "The formation energy is relative to bcc Ba, fcc Rh and tetragonal In.", "Our list of phases has no other structure of this formula, so none was compared."], "values": {"formation_energy_eV_per_atom": -0.545, "energy_above_hull_meV_per_atom": 12, "cohesive_energy_eV_per_atom": 3.71, "band_gap_eV": 0.0, "states_at_fermi_level_per_eV_per_atom": 0.42, "unenhanced_sommerfeld_coefficient_mJ_per_K2_per_mol_of_atoms": 0.99, "density_g_per_cm3": 7.4, "volume_Å3_per_atom": 26.43, "magnetic_order": "none", "dimensions_of_bonding": 3, "is_polar": false, "nearest_neighbours_Å": {"Rh–In": 2.72, "Ba–Rh": 3.08}, "neighbours": {"Ba": "4 Rh (1 at 3.08, 2 at 3.49 and 1 at 3.79 Å) and 8 In at 3.53 to 3.76 Å", "Rh": "5 In (2 at 2.72, 2 at 2.81 and 1 at 2.90 Å), 4 Ba (1 at 3.08, 2 at 3.49 and 1 at 3.79 Å) and 1 Rh at 3.23 Å", "In1": "4 Rh at 2.72 Å, 2 In at 3.20 Å and 6 Ba (2 at 3.68 and 4 at 3.76 Å) [distorted icosahedron]", "In2": "3 Rh (2 at 2.81 and 1 at 2.90 Å), 3 In (2 at 3.01 and 1 at 3.20 Å) and 5 Ba (2 at 3.53, 1 at 3.58 and 2 at 3.67 Å)"}, "lowest_mixture_of_other_formulas": [{"formula": "Ba3Rh4In4", "space_group": "I-43m", "share_of_atoms": 0.524, "formation_energy_eV_per_atom": -0.53, "structure_is_from": "OQMD"}, {"formula": "BaRhIn2", "space_group": "Cmcm", "share_of_atoms": 0.381, "formation_energy_eV_per_atom": -0.59, "structure_is_from": "the Materials Project"}, {"formula": "BaIn", "space_group": "Cmcm", "share_of_atoms": 0.095, "formation_energy_eV_per_atom": -0.579, "structure_is_from": "the Materials Project"}], "energy_above_that_mixture_meV_per_atom": 12}, "structure": {"cell": {"a": 11.587, "b": 4.377, "c": 8.278, "beta": 118.2}, "sites": [["Ba", "4i", 0.3603, 0, 0.2335], ["Rh", "4i", 0.3826, 0, 0.7914], ["In", "2a", 0, 0, 0], ["In", "4i", 0.1492, 0, 0.4385]], "relaxed_in": "r²SCAN", "before_relaxation": {"source": "a calculated one from the Alexandria database", "space_group": "C2/m", "cell": {"a": 11.695, "b": 4.379, "c": 8.341, "beta": 117.73}, "sites": [["Ba", "4i", 0.3587, 0, 0.2322], ["Rh", "4i", 0.3782, 0, 0.7913], ["In", "2a", 0, 0, 0], ["In", "4i", 0.1466, 0, 0.4381]]}}, "notes_on_the_results": {"notes": ["The relaxed crystal is itself among the listed phases, one built by analogy with a form of Sr₂Rh₂In₃.", "No lower state came from starting with parallel or opposed spins."]}, "run_times": {"relaxation_and_ground_state": ["The learned potential PET-MAD, first guess at the structure, which DFT may not use (7 atoms): 11 s on 4 vCPUs (AMD EPYC).", "r²SCAN single point, 8 runs (7 atoms): from 9 s (192 k-points, light settings) to 26 s (192 k-points, spin-polarised, light settings) on 4 vCPUs (AMD EPYC), summing to 2.0 min.", "r²SCAN single point, 5 runs: from 8 s (14 atoms, 120 k-points, spin-polarised, light settings) to 14 s (14 atoms, 96 k-points, spin-polarised, light settings) on 16 vCPUs (AMD EPYC), summing to 54 s.", "r²SCAN relaxation (7 atoms, 240 k-points, 6 steps): 10 s on 16 vCPUs (AMD EPYC).", "r²SCAN single point with band energies (7 atoms, 240 k-points, bands at 347 k-points): 11 s on 16 vCPUs (AMD EPYC).", "Together these used 29 vCPU-minutes."]}}